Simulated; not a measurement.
{"title": "Br moving from its neighbour to (*Ge)₂(*GeBr)GeBr, on bare Ge(100), with buckled dimers (p(2×2)) (after 1 Br₂)", "sort": "transfer of an end group", "process": "chemical etching, by neutral molecules or atoms in a vacuum, with no ions, light or solvent", "equation": "(*Ge)₂(*GeBr)GeBr → (*Ge)₂GeBr₂ + *Ge", "notation": "A star marks an atom that is bound to the rest of the solid, a dot a dangling bond, and (g) one molecule or atom in the gas.", "surface": "bare Ge(100), with buckled dimers (p(2×2)). The surface had already been through *Ge + *Ge + Br₂(g) → *Ge–Br + *Ge–Br. Each earlier step gave the lowest such product that a search found, whatever its barrier.", "series": [{"series": "A surface atom takes a neighbour's end group (the earlier steps: 1 × Br₂; the group that moves: Br)", "what_changes": "the surface and its site", "here": "bare Ge(100), with buckled dimers (p(2×2)); Ge"}, {"series": "A surface atom takes a neighbour's end group (the surface: bare Ge(100), with buckled dimers (p(2×2)); the earlier steps: 1 × X₂; the group that moves: X; the atom: Ge)", "what_changes": "the halogen X", "here": "Br"}], "method": {"slab": "The slab was cut from the bulk crystal, with 7 atomic layers and an H-capped back. The lowest 2 layers and their H are held. For this record DFT relaxed all but the 32 held atoms of the slab's 74 (Ge₅₆H₁₆Br₂), in a periodic cell of 11.31 by 11.31 Å at 90° (1.28 nm²) that is 25 Å high.", "dft": "Plane-wave PAW DFT, with a cutoff of 510 eV (around which the plane waves fade out), a 2×2 mesh of k-points shifted from Γ by 0.5 and 0.5 of a step, Gaussian smearing of 0.01 eV and a dipole correction. Structures were converged on r²SCAN+rVV10's own forces, to 0.03 eV/Å unless a doubt says otherwise, by our optimiser, in which a learned potential only chooses the next point. Each energy is then a single point with a search for lower electronic states, magnetic ones included. The values in HSE06-D3(BJ), rev-vdW-DF2 and RPBE are such single points on r²SCAN+rVV10's structures, and not those methods' own minima or saddles. RPBE has no dispersion term, so can put a state that dispersion binds, as it does a large adsorbed molecule, far too high.", "search": "Paths were searched with the potential PET-MAD (PET-MAD-S 1.6, learned from r²SCAN without spin), with D3(BJ) added. From 2 choices of reacting atoms it relaxed 95 poses with the bonds half made, tried to climb from 4 of them to saddles, and drove the bonds from 26 other starts, and found 1 path. The choices were of these sorts: from the bonded neighbour; from the neighbour, from which it parts. 2 of the lowest paths were then tried in DFT. The record gives the lowest, preferring those without side reactions. Each saddle has a negative curvature in DFT, and was followed down on both sides. A lower path, or another reaction altogether, may exist. Beside those counts, a second search from 22 new starts, with another learned potential, offered DFT one further path. The path that is given came from it. The lowest product was also sought by a second search, from new starts.", "zero_point_terms": "They are harmonic, from the vibrations of 9 atoms at and around the reacting bonds, with all the others held.", "warnings": "The optimiser's points go through the program's interface for dynamics, which can warn of a trajectory's energy whenever the search jumps to an unrelated structure. A real change of electronic state at a given structure shows against its single point, and is then listed as a doubt."}, "known_errors": ["Against seven measured activation energies of eliminations from silanes, halodisilanes and germanes in the gas, r²SCAN+rVV10 with zero-point terms was off by 0.18 eV on average (8%), and missed our mark on the changes between like reactions (0.28 eV off, or about 100% of their mean size). On those molecules ωB97M-V (7%) and CCSD(T) (5%) met our marks. Taking SiF₂, SiCl₂, GeCl₂ or GeBr₂ out of a whole dimer on a perfect (100) terrace needed about twice the energy that their measured desorption temperatures imply (2.1 eV or 93% more, for an assumed prefactor of 10¹⁴ per second), which missed our mark, so a real face probably loses them by another route.", "In a random 44 steps with a whole barrier, a harder search from another seed moved that by a mean 0.04 eV (3%), and lowered no highest saddle by over 0.05 eV, but in two it found only a barrier 0.3 or 0.5 eV (5 or 48%) higher. Of eight with a partial or stray path, it lowered one by 1.05 eV (75% of those barriers' mean). Of 11 with no barrier, it gave a saddle in one. ", "Energies are electronic ones, extrapolated to no smearing, with no zero-point, thermal or entropy terms and no spin–orbit coupling. They hold for this slab and coverage, and the slab's size wasn't varied for this case.", "A surface that earlier steps prepared may not be in its lowest form. "], "doubts": ["The p(2×2) buckling stands in for the real face's closely related c(4×2).", "Some of these results are doubtful; see the notes after them."], "reacting_bonds": {"mechanism_searched": "The reacting Ge atom takes Br from the Ge atom to which it's bonded. The bond between the two is free to part or stay.", "site_and_mechanism": "from the bonded neighbour", "bonds_to_form": ["Ge50–Br74"], "bonds_to_break": ["Ge53–Br74"], "bonds_free_to_break_or_stay": ["Ge50–Ge53"]}, "outcome": "Two saddles were found on the path. The reacting atom loses a halogen on the way, so the path doesn't end in the named product.", "values": [{"quantity": "barrier, for a part of the step, on a path to another product", "definition": "The energy of saddle 1 less that of the surface before the step. It's the path's largest rise from a minimum to a later saddle.", "eV": {"r²SCAN+rVV10": 0.88, "HSE06-D3(BJ)": 0.96, "rev-vdW-DF2": 0.67, "RPBE": 0.87}, "agreement": "The slab's 3 methods with dispersion span 0.29 eV, or 33% of r²SCAN+rVV10's value.", "zero_point_term_to_add_eV": {"r²SCAN+rVV10": -0.02}}, {"quantity": "reverse barrier, for a part of the step, with further reactions", "definition": "The energy of saddle 1 less that of the path's end. It's the largest such rise on the way back from the path's end. It isn't that of the equation as written, since other bonds have changed too (in the path's end, Ge50–Br73 parted).", "eV": {"r²SCAN+rVV10": 0.59, "HSE06-D3(BJ)": 0.65, "rev-vdW-DF2": 0.43, "RPBE": 0.59}, "agreement": "The slab's 3 methods with dispersion span 0.22 eV, or 37% of r²SCAN+rVV10's value.", "zero_point_term_to_add_eV": {"r²SCAN+rVV10": -0.02}}, {"quantity": "reaction energy, with further reactions", "definition": "The energy of the path's end less that of the surface before the step. It's negative where the step releases energy. The product is the minimum in which this path ends, and may not be the lowest. It isn't that of the equation as written, since other bonds have changed too (in the path's end, Ge50–Br73 parted).", "eV": {"r²SCAN+rVV10": 0.28, "HSE06-D3(BJ)": 0.31, "rev-vdW-DF2": 0.24, "RPBE": 0.27}, "agreement": "The slab's 3 methods with dispersion agree on the sign, and span 0.07 eV, or 25% of r²SCAN+rVV10's value. RPBE, without dispersion, has the same sign as r²SCAN+rVV10.", "zero_point_term_to_add_eV": {"r²SCAN+rVV10": -0.01}}], "notes": ["Where two minima follow each other on the path, the saddle between them wasn't located. They can differ in conformation or in bonding.", "The first search's path had its top at +0.88 eV from the surface before the step in r²SCAN+rVV10, and a saddle at which none of the step's bonds was clearly changing. So the search was repeated from another seed. That gave a path whose saddles and end reach +0.88 eV, and whose end, which may be no minimum or may have reacted further, lies at +0.28 eV. It was less sound or not clearly better, so this record gives the first. The first's end lies at +0.28 eV.", "No rate is given, since the barrier or the vibrations that were calculated don't support one."], "states": {"about": "All of these are r²SCAN+rVV10's, unless a key names another method. An atom's number is its place in the cell, and a bonded neighbour is any atom within about 1.3 times the sum of the covalent radii, which at a saddle can be a mere contact. Energies count from the surface before the step, with any arriving gas far away. An imaginary wavenumber is from DFT's curvature along a direction that the optimiser's model gave, so its size is a lower limit. Bader's charges are left out where their basins were doubtful, and on a slab with covalent bonds between like atoms, where their signs can mislead. Löwdin's are on another scale, and are too positive by the electrons that their orbitals miss, as their mean shows. A slab's gap and edges are those of the whole thin slab at its k-points, surface states and underside included, so they aren't the material's own. Those points omit Γ, so they can overstate even the slab's gap, and serve only to compare states. The dipole is the whole cell's, and is positive where its positive end is on top.", "in_order": [{"state": "the surface before the step", "is": "a minimum", "energy_eV": 0.0, "lengths_Å": {"Ge50–Br74": 3.92, "Ge53–Br74": 2.34, "Ge50–Ge53": 2.53}, "bonded_neighbours_Å": {"Ge50": "Br73 2.33, Ge47 2.46, Ge42 2.46, Ge53 2.53", "Ge53": "Br74 2.34, Ge45 2.46, Ge46 2.46, Ge50 2.53", "Br74": "Ge53 2.34"}, "loewdin_charges_e": {"Ge50": 0.24, "Ge53": 0.22, "Br74": -0.19, "mean of all atoms": 0.03}, "gap_eV": {"r²SCAN+rVV10": 0.59, "HSE06-D3(BJ)": 0.95}, "band_edges_from_the_vacuum_eV": {"r²SCAN+rVV10": {"highest_filled": -5.48, "lowest_empty": -4.89}, "HSE06-D3(BJ)": {"highest_filled": -5.63, "lowest_empty": -4.68}}, "dipole_e_Å": -0.48}, {"state": "the path's start", "is": "a minimum", "energy_eV": 0.0, "lengths_Å": {"Ge50–Br74": 3.92, "Ge53–Br74": 2.34, "Ge50–Ge53": 2.53}}, {"state": "saddle 1", "is": "a saddle", "energy_eV": 0.88, "lengths_Å": {"Ge50–Br74": 4.08, "Ge53–Br74": 2.34, "Ge50–Ge53": 2.62}, "angles_deg": {"Ge53–Br74–Ge50": 37, "Ge53–Ge50–Br74": 32}, "imaginary_wavenumber_per_cm": 114, "bonded_neighbours_Å": {"Ge50": "Ge47 2.42, Ge42 2.42, Ge53 2.62, Br73 2.94", "Ge53": "Br74 2.34, Ge45 2.48, Ge46 2.48, Ge50 2.62", "Br74": "Ge53 2.34"}, "loewdin_charges_e": {"Ge50": 0.24, "Ge53": 0.23, "Br74": -0.19, "mean of all atoms": 0.03}, "gap_eV": {"r²SCAN+rVV10": 0.46, "HSE06-D3(BJ)": 0.8}, "dipole_e_Å": -0.5, "other_bonds_since_the_reactants": "Ge51–Br73 formed"}, {"state": "intermediate 1", "is": "a minimum", "energy_eV": 0.32, "lengths_Å": {"Ge50–Br74": 3.87, "Ge53–Br74": 2.34, "Ge50–Ge53": 2.53}, "other_bonds_since_the_reactants": "Ge51–Br73 formed, and Ge50–Br73 parted"}, {"state": "saddle 2", "is": "a saddle", "energy_eV": 0.48, "lengths_Å": {"Ge50–Br74": 2.88, "Ge53–Br74": 2.48, "Ge50–Ge53": 2.43}, "angles_deg": {"Ge53–Br74–Ge50": 53, "Ge53–Ge50–Br74": 55}, "imaginary_wavenumber_per_cm": 43, "bonded_neighbours_Å": {"Ge50": "Ge42 2.43, Ge47 2.43, Ge53 2.43, Br74 2.88", "Ge53": "Ge50 2.43, Ge46 2.46, Ge45 2.46, Br74 2.48", "Br74": "Ge53 2.48, Ge50 2.88"}, "loewdin_charges_e": {"Ge50": 0.24, "Ge53": 0.21, "Br74": -0.15, "mean of all atoms": 0.03}, "gap_eV": {"r²SCAN+rVV10": 0.67, "HSE06-D3(BJ)": 1.02}, "dipole_e_Å": -0.5, "other_bonds_since_the_reactants": "Ge51–Br73 formed, and Ge50–Br73 parted"}, {"state": "intermediate 2", "is": "a minimum", "energy_eV": 0.47, "lengths_Å": {"Ge50–Br74": 2.54, "Ge53–Br74": 2.69, "Ge50–Ge53": 2.42}, "other_bonds_since_the_reactants": "Ge51–Br73 formed, and Ge50–Br73 parted"}, {"state": "the path's end", "is": "a minimum", "energy_eV": 0.28, "lengths_Å": {"Ge50–Br74": 2.33, "Ge53–Br74": 3.88, "Ge50–Ge53": 2.5}, "bonded_neighbours_Å": {"Ge50": "Br74 2.33, Ge47 2.45, Ge42 2.45, Ge53 2.50", "Ge53": "Ge45 2.42, Ge46 2.42, Ge50 2.50", "Br74": "Ge50 2.33"}, "loewdin_charges_e": {"Ge50": 0.26, "Ge53": 0.2, "Br74": -0.18, "mean of all atoms": 0.03}, "gap_eV": {"r²SCAN+rVV10": 0.48, "HSE06-D3(BJ)": 0.83}, "dipole_e_Å": -0.54, "other_bonds_since_the_reactants": "Ge51–Br73 formed, and Ge50–Br73 parted"}]}, "structures": {"about": "Positions in Å of the reacting groups and the atoms that hold them, with the vacuum along +z. The minima and saddles are r²SCAN+rVV10's. The slab is periodic in its plane, so two bonded atoms may be printed a cell apart.", "the path's start": "Ge42 7.13 7.00 13.99; Ge45 9.74 4.22 14.05; Ge46 12.75 7.23 14.05; Ge47 9.96 9.84 13.99; Ge50 9.08 7.89 15.20; Ge53 10.86 6.11 15.16; Br73 8.46 8.50 17.37; Br74 11.39 5.58 17.37", "saddle 1": "Ge42 7.06 6.99 13.93; Ge45 9.75 4.24 14.08; Ge46 12.73 7.22 14.08; Ge47 9.98 9.91 13.93; Ge50 8.94 8.03 15.04; Ge53 10.79 6.18 15.22; Br73 7.05 9.92 16.27; Br74 11.27 5.70 17.46", "saddle 2": "Ge42 7.02 6.96 14.00; Ge45 9.70 4.12 14.05; Ge46 12.85 7.27 14.05; Ge47 10.01 9.94 14.00; Ge50 9.17 7.80 14.75; Ge53 10.89 6.08 14.96; Br73 5.91 11.06 17.28; Br74 10.21 6.77 17.24", "the path's end": "Ge42 7.08 7.01 14.00; Ge45 9.73 4.14 14.02; Ge46 12.83 7.24 14.02; Ge47 9.96 9.89 14.00; Ge50 9.06 7.91 15.15; Ge53 10.81 6.16 14.79; Br73 5.85 11.12 17.32; Br74 8.81 8.16 17.45"}, "notes_on_the_results": {"doubts": ["Ge53–Br74 parted between intermediate 2 and the path's end, where no saddle was located, so the saddles given are those of other parts of the step.", "By intermediate 1, Ge51–Br73 formed, and Ge50–Br73 parted too. The equation doesn't show that, and the energies include it.", "At saddle 1 none of the step's own bonds is clearly forming or breaking: each is either well beyond a bond's length or little changed by the unstable mode, in which Br73 moves most. So it's either a very loose saddle or that of another motion on the way, such as a group's turning. Values that rest on it are this path's, and a better path may lie lower."]}, "run_times": ["search for the lowest product with the learned potential PET-MAD and D3(BJ), 2 runs (74 atoms): 107 to 155 s each on 16 vCPUs (Intel Xeon).", "r²SCAN+rVV10 relaxation, with the learned potential PET-MAD choosing the steps, 8 runs (72 to 74 atoms): 41 to 312 s each on 16 vCPUs (AMD EPYC, Intel Xeon).", "r²SCAN+rVV10 single point, with a search for lower electronic states, 20 runs (72 to 74 atoms): 115 to 231 s each on 16 vCPUs (AMD EPYC, Intel Xeon).", "r²SCAN+rVV10 relaxation of a molecule in the DFT code, with the learned potential PET-MAD choosing the steps (2 atoms): 9 s on 8 vCPUs (AMD EPYC).", "r²SCAN+rVV10 single point of a molecule in the DFT code, with a search for lower electronic states (2 atoms): 12 s on 8 vCPUs (AMD EPYC).", "relaxations with the learned potential PET-MAD and D3(BJ) (74 atoms): 107 s on 8 vCPUs (AMD EPYC).", "search for the step's paths with the learned potential PET-MAD and D3(BJ), 2 runs (74 atoms): 2,584 to 2,638 s each on 16 vCPUs (AMD EPYC, Intel Xeon).", "starts for a second search with the learned potential PET-MAD and D3(BJ), 2 runs (74 atoms): 206 to 247 s each on 8 vCPUs (AMD EPYC).", "searches for saddles and their ends with a learned potential, and not DFT, 2 runs (74 atoms): 17 to 21 s each on one shared H100.", "single points on a second search's paths with the learned potential PET-MAD and D3(BJ), 2 runs (74 atoms): 13 to 21 s each on 4 vCPUs (AMD EPYC, Intel Xeon).", "r²SCAN+rVV10 search for saddles and their ends in the DFT code, with the learned potential PET-MAD choosing the steps, 2 runs (74 atoms): 5,300 to 8,767 s each on 16 vCPUs (AMD EPYC, Intel Xeon).", "first guesses at the step's saddles with the learned potential PET-MAD and D3(BJ) (74 atoms): 160 s on 16 vCPUs (Intel Xeon).", "relaxations with a learned potential, and not DFT (74 atoms): 8 s on one shared H100.", "checks of the proposed structures with the learned potential PET-MAD and D3(BJ) (74 atoms): 15 s on 8 vCPUs (AMD EPYC).", "rev-vdW-DF2 single point, with a search for lower electronic states (74 atoms): 82 s on 16 vCPUs (AMD EPYC).", "RPBE single point, with a search for lower electronic states (74 atoms): 75 s on 16 vCPUs (AMD EPYC).", "HSE06-D3(BJ) single point, with a search for lower electronic states (74 atoms): 21 s on one H200.", "rev-vdW-DF2 single points on 3 structures in the DFT code, with a search for lower electronic states, 2 runs (74 atoms): 247 to 314 s each on 16 vCPUs (AMD EPYC).", "RPBE single points on 3 structures in the DFT code, with a search for lower electronic states, 2 runs (74 atoms): 344 to 747 s each on 16 vCPUs (Intel Xeon).", "HSE06-D3(BJ) single points on 3 structures in the DFT code, with a search for lower electronic states, 2 runs (74 atoms): 52 s each on one H200.", "r²SCAN+rVV10 force constants by finite differences in the DFT code, 7 runs (74 atoms): 860 to 1,209 s each on 16 vCPUs (AMD EPYC 9755, Intel Xeon 6975P-C)."]}